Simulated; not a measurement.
{"formula": "As2O5", "space_group": "P4_12_12", "property": "doping limits", "method": {"name": "r²SCAN supercells of the charged native defects, at one k-point, corrected for their size, and set against HSE06's band edges", "program": "VASP 6.6.1, with our DFT code for the band edges and the permittivity, and pydefect 0.10.1 for the correction", "known_error": "Where two crystals' limits differed by 0.75 eV or more, the one with the lower value had reached the higher measured carrier density in 26 of 26 p-type pairs, mostly against three oxides, and 36 of 47 n-type ones, and in wide gaps the limits can be too hopeful by 0.7 eV or more."}, "notes": ["The limits are from vacancies of As and O; interstitial As and O; the antisites O on As and As on O. Net charges are in brackets, with any spin. With its electrons paired, each is taken at its usual charges, or, if it has none, at growing charges of both signs, up to one that is too great for it, and beyond 4 only as far as its ions' full charges lead. Unpaired electrons are tried where one of those states has a level for them. A listed state needn't be the defect's stable one anywhere in the gap, and at a high charge may include carriers that the host traps beside it. The supercell has 84 atoms, and its images lie 9.8 Å apart. There, at one mean-value k-point, away from Γ, VASP relaxed 90 defect structures with PBEsol, and then, with r²SCAN, each defect's best at each charge that it held. A relaxation stops, often at its first step in the second functional, once it is predicted to gain under 4 meV more in the first or 8 meV in the second, and that gain is counted. One that runs out of steps may have up to 50 meV left. The size correction (after Kumagai and Oba) uses a static permittivity of 8.1 to 10.7 by axis.", "A limit is the Fermi level at which the first of these native defects costs nothing, and says nothing of whether a dopant dissolves or is shallow.", "The remaining notes are on the crystal's structure and ground state.", "A measured crystal that otherwise matches it is reported with a distortion to a lower symmetry, which the calculated one lacks.", "The gap in r²SCAN is typically 20 to 30% too narrow, by our tests."], "caution": "Some of these results are doubtful; see the notes after them.", "structure": {"cell": {"a": 8.609, "c": 4.634}, "sites": [["As", "4a", 0.0978, 0.0978, 0], ["As", "4a", 0.7159, 0.7159, 0], ["O", "4a", 0.4444, 0.4444, 0], ["O", "8b", 0.0244, 0.7552, 0.6742], ["O", "8b", 0.1554, 0.264, 0.7692]], "relaxed_in": "r²SCAN", "starting_structure": "a measured one from the Crystallography Open Database"}, "values": {"host_band_gap_eV": 3.69, "p_type_limit_above_valence_band_eV": 1.54, "n_type_limit_below_conduction_band_eV": -1.01, "growth_for_these_limits": "the one that needs the least gas", "are_only_lower_bounds": true}, "ground_state": {"method": "r²SCAN", "program": "our DFT code", "energy_above_hull_meV_per_atom": 0, "magnetic_order": "none"}, "notes_on_the_results": {"notes": ["Aligned by the mean electrostatic potential, HSE06's valence-band top lies 0.91 eV below r²SCAN's, and its conduction-band bottom 0.38 eV above r²SCAN's, whose gap is 2.39 eV with the supercell's settings. The chemical potentials are bounded by the crystal's competing phases, calculated in our DFT code with r²SCAN at 0 K, and by O₂ at 1000 K and 1 bar, with free energies from CODATA and the NIST-JANAF tables. Any lower form of its own formula is ignored.", "p-type limit: 1.54 eV, counted from the valence-band top into the gap. With the Fermi level there, the O vacancy (2+) costs nothing. This is with chemical potentials, counted from the elements at 0 K, of −1.65 eV for As and −1.03 eV for O, in equilibrium with solid AsO₂ from the Materials Project. By these energies the crystal can't form from O₂ at 1000 K and 1 bar (−1.10 eV for O), so the growth that needs the least of that gas is taken, whether or not it is the best. For p-type doping it is usually the worst.", "In that growth, with the Fermi level at the valence-band top, the formation energies, in the order in which the donors would pin it, are −3.08 eV for the O vacancy (2+), −3.65 eV for interstitial As (3+), −4.98 eV for As on O (5+), −2.85 eV for As on O (3+), −0.50 eV for As on O (2+, spin 1/2), 1.06 eV for As on O (+), 5.94 eV for O on As (3+, spin 1), 6.44 eV for O on As (2+, spin 1/2) and 7.55 eV for O on As (+). Around the O vacancy (2+), one As atom nearby moves 1.1 Å away from the site, and then has 4 O at 1.66 to 1.80 Å.", "n-type limit: −1.01 eV, counted from the conduction-band bottom into the gap, and so inside the band. Only with the Fermi level there would the As vacancy (5−) cost nothing. This is in the same growth.", "In that growth, with the Fermi level at the conduction-band bottom, the formation energies, in the order in which the acceptors would pin it, are 5.03 eV for the As vacancy (5−), 5.40 eV for the As vacancy (4−, spin 1/2), 2.72 eV for interstitial O (2−), 9.40 eV for O on As (6−, spin 1/2), 11.31 eV for O on As (7−), 8.32 eV for O on As (5−), 7.25 eV for O on As (4−, spin 1/2), 5.62 eV for O on As (3−), 6.74 eV for As on O (3−), 2.54 eV for interstitial O (−, spin 1/2), 6.32 eV for O on As (2−, spin 1/2), 4.41 eV for As on O (−) and 7.96 eV for O on As (−). Where a defect costs more at a greater charge, by these energies it never takes that charge with the Fermi level in the gap. For a lower form of As on O (−) there is only a rough estimate from PBEsol, by which it would pin the Fermi level later. Around the As vacancy (5−), its 6 nearest O (at first 1.79 to 1.85 Å away) move by 0.1 to 0.7 Å outwards.", "HSE06 often falls short in a gap this wide. DD-RSH-CAM, a hybrid whose exact exchange follows the crystal's screening in r²SCAN, puts the band edges 5.8 eV apart, by our DFT code and without spin–orbit coupling. In oxides that is often 0.5 eV or more too wide. With its edges in place of HSE06's, the same defects would give a p-type limit of 3.08 eV and an n-type limit of −0.39 eV. That can't be trusted across so large a difference, but the limits from HSE06 are probably too hopeful.", "Interstitial As (5+), interstitial As (4+), As on O (7+) and As on O (6+) are left out, since each doesn't hold that charge here, and takes electrons from the valence band or from distant atoms. As on O (2−) is left out, since it doesn't hold that charge here, and gives electrons to the conduction band or to distant atoms. Whether a defect holds a charge was tested only in PBEsol or r²SCAN, so a state that is left out might be held with the Fermi level between r²SCAN's band edge and HSE06's. The n-type limit lies beyond r²SCAN's own band edge, so such a state could pin the Fermi level sooner. Far inside a band, a charge state that wasn't calculated can form first. So may one that the defect doesn't hold at the band's edge. Such a limit can therefore be too hopeful, by up to about 1 eV."]}, "run_times": {"this_property": ["Our DFT code, r²SCAN single point (28 atoms, 24 k-points): 13 s on 4 vCPUs (AMD EPYC).", "Our DFT code, HSE06 single point (28 atoms, 45 k-points): 75 s on 16 vCPUs (AMD EPYC).", "Our DFT code, r²SCAN single point with band energies (28 atoms, 64 k-points, bands at 4 k-points): 26 s on 4 vCPUs (AMD EPYC).", "Our DFT code, r²SCAN DFPT Γ-point phonons, permittivity and Born charges with their ground state (28 atoms, 54 k-points, further k-points of its own for the field's response): 1.9 min on 16 vCPUs (AMD EPYC).", "pydefect, finite-size charge corrections, 114 runs: 2 to 3 s each on 4 vCPUs, summing to 4.3 min.", "Our DFT code, r²SCAN DFPT permittivity and Born charges with their ground state (28 atoms, 54 k-points, further k-points of its own for the field's response): 47 s on 16 vCPUs (AMD EPYC).", "Our DFT code, RPA@r²SCAN dielectric matrix at one q-point with its ground state (28 atoms, 2 k-points, 1,433 empty bands, 150 eV screening cutoff): 47 s on 16 vCPUs (AMD EPYC).", "Our DFT code, DD-RSH-CAM single point (28 atoms, 45 k-points): 2.0 min on 16 vCPUs (AMD EPYC).", "Its runs, timed or not, include those on the perfect crystal, and any on an element, but not those behind its hull of competing phases."]}}